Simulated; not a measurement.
{"formula": "Cs3AgMn2Br8", "space_group": "P-3m1", "property": "altermagnetism and spin splitting", "method": {"name": "r²SCAN+U+rVV10 (U = 1.7 eV on Mn)", "program": "dft", "known_error": "Its classing of a given order agreed with a second analysis for all 137 antiferromagnets in our tests, so it is as sure as the calculated order and structure."}, "notes": ["The remaining notes are on the crystal's structure and ground state.", "In our tests on five chlorides and bromides, the gap in r²SCAN with a U was up to 1.5 eV too narrow.", "r²SCAN+U+rVV10 can choose the wrong magnetic order, or give one to a crystal that really has none."], "values": {"is_altermagnet": false, "largest_spin_moment_within_a_sphere_μB": 4.36}, "structure": {"cell": {"a": 7.633, "c": 9.996}, "sites": [["Cs", "1a", 0, 0, 0], ["Cs", "2d", "1/3", "2/3", 0.3839], ["Ag", "1b", 0, 0, 0.5], ["Mn", "2d", "1/3", "2/3", 0.7952], ["Br", "2d", "1/3", "2/3", 0.0396], ["Br", "6i", 0.1624, 0.8376, 0.6849]], "relaxed_in": "r²SCAN+U+rVV10 (U = 1.7 eV on Mn)", "starting_structure": "a calculated one from the Alexandria database"}, "ground_state": {"method": "r²SCAN+U+rVV10", "program": "dft", "energy_above_hull_meV_per_atom": 57, "magnetic_order": "antiferromagnetic"}, "notes_on_the_results": {"notes": ["In the calculated order, spins are opposed in 2/3 of the Mn–Mn pairs at 6.02 Å and in 2/3 at 7.37 Å. The real crystal's pattern can be another.", "It isn't an altermagnet, since a translation takes one spin's atoms to the other's, which makes the two spins' bands the same at every k-point. None of the orders that were searched is one."]}}